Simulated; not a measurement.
{"formula": "La2Ni3GaSi4", "space_group": "P-4m2", "property": "optical response and colour of a metal", "method": {"name": "r²SCAN", "program": "dft", "known_error": "In our tests on 21 metals, its reflectance near 633 nm missed the measured one by 4 percentage points in the median, but by 19 to 28 in copper, TiN and AuAl₂, and in an earlier test by 38 in VN."}, "notes": ["The spectrum is that of independent particles, without local fields or spin–orbit coupling. The free electrons' damping isn't calculated, but taken as 0.1 eV. The transitions between bands are smeared by 0.1 eV, and their lifetimes, which would smooth peaks and dips, are left out.", "A reflectance is a flat surface's at normal incidence, and the colour is that of its mirror reflection in daylight. They and ε are means over polarisations. The film is free-standing and has that mean ε, and the sunlight is AM1.5G. The sphere is far smaller than the wavelength, and a value for a range is a mean over photon energy.", "r²SCAN misplaces the f levels of La, so the transitions from or to them are unreliable.", "The lowest plasmon is taken as the first energy at which ε₁ rises through zero with an ε₂ under 2, or under 5 if that zero is sharp. The strongest peak of energy loss can lie far higher. Over 8 eV ε₁ often grazes zero, so the plasmon can be many eV wide, and another zero could have counted. Its energy hasn't been tested against measurement."], "values": {"unscreened_plasma_energy_of_free_electrons_eV": 4.39, "least_unscreened_plasma_energy_over_polarisations_eV": 2.36, "polarisation_of_plasmon_and_onset": "across c", "lowest_plasmon_eV": 15.45, "interband_onset_eV": null, "reflectance_percent": {"450 nm": 47, "550 nm": 46, "633 nm": 48, "650 nm": 49}, "permittivity_at_633_nm": {"ε1": 2.8, "ε2": 17}, "interband_ε2": {"0.5 eV": 41, "0.75 eV": 27, "1 eV": 20, "1.25 eV": 21, "1.5 eV": 19, "2 eV": 16, "3 eV": 14, "5 eV": 13}, "colour_CIELAB": {"L*": 74, "a*": 2, "b*": 0, "C*": 2}, "sunlight_absorbed_by_an_opaque_piece_percent": 46, "daylight_through_a_10_nm_film_percent": 28, "width_of_hyperbolic_range_eV": 0.0, "absorption_of_a_small_sphere_in_water_um2_per_um3": {"400 to 700 nm": 15, "700 to 1350 nm": 6.8}, "mean_interband_ε2_from_800_to_2500_nm": 24}, "structure": {"cell": {"a": 4.098, "c": 9.878}, "sites": [["La", "2g", 0, 0.5, 0.2579], ["Ni", "1a", 0, 0, 0], ["Ni", "2g", 0, 0.5, 0.6163], ["Ga", "1b", 0.5, 0.5, 0], ["Si", "1c", 0.5, 0.5, 0.5], ["Si", "1d", 0, 0, 0.5], ["Si", "2g", 0, 0.5, 0.8581]], "relaxed_in": "r²SCAN", "starting_structure": "a guess, made by putting other elements into a known structure and scaling its cell"}, "ground_state": {"method": "r²SCAN", "program": "dft", "energy_above_hull_meV_per_atom": 9, "magnetic_order": "none"}, "notes_on_the_results": {"notes": ["The free electrons' plasma energy is 4.39 eV (5.1 across c and 2.4 along c). The plasmon is given for light polarised across c, where the crystal conducts best. That polarisation's ε₁ first rises through zero at 1.41 eV, but with an ε₂ of 19 that is too damped to count as a plasmon. The lowest zero that is sharp, or has little loss, is the plasmon at 15.45 eV.", "Up to 8 eV, the mean ε₂ of the transitions between bands has a local peak of 13 at 5.0 eV. For light polarised across c, the ε₂ of the transitions between bands is already over 1 at 0.3 eV, the lowest energy that is looked at, so no onset is given. A clear window, in which it stays under 1 just above the plasmon, is looked for only where the plasmon lies under 5 eV.", "At 633 nm, depending on the polarisation, it reflects 49% across c and 46% along c, a contrast of 3 points.", "The absorption of a small sphere of it in water has no strong, clear peak between 0.5 and 5 eV, but rises to 37 μm² per μm³ by 5 eV. The sphere's plasmon needs ε₁ near −3.5 and a small ε₂.", "From 0.96 eV to 1.41 eV, ε₁ is negative for one polarisation and positive for another, and that is the widest of several such stretches. But to count as hyperbolic it has to be larger in size than ε₂ in both, and no such range is 0.05 eV wide. Within that stretch it comes nearest at 1.24 eV, where ε is −2.5 + 22i across c and 3.3 + 24i along c."]}, "run_times": {"this_property": ["r²SCAN single point with independent-particle optics (10 atoms, 384 k-points, 192-point k-mesh for the optics, 143 bands, k·p interpolation between the k-points): 74 s on 4 vCPUs (AMD EPYC)."]}}